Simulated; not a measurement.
{"formula": "Cs2VI5", "space_group": "Fmm2", "property": "relaxed structure and formation energy", "method": {"name": "r²SCAN+U+rVV10 (U = 1 eV on V)", "program": "our DFT code", "known_error": "On oxides and halides with a U in our tests, it missed measured formation enthalpies by 0.03 eV per atom and volumes by 2% on average. Its competing phases and elements may have used any of our builds. Put on one zero, their energies agreed within 0.13 meV per atom in nine of ten, but about one magnetic run in fifty ended in another state."}, "notes": ["A learned potential took the relaxation's first steps, and DFT finished it. No distortion of lower symmetry was looked for, except any that an order of spins or orbitals brings, so the crystal may be unstable against one.", "The values with spin–orbit coupling rest on a further run, with no atom moved and the spins started along c. All the others leave it out. In our tests on six compounds, our DFT code and VASP differed by 0.01 eV per atom on average in the coupling's effect on the formation energy.", "The hull is built from a list of measured and predicted phases of these elements, in the same method. Most of those were relaxed by a learned potential and then loosely by DFT, which in a few left the potential's cell as it was.", "The energies of the metals with a U, and of O₂, F₂ and Cl₂, each have a shift that is fitted to measured formation enthalpies.", "A label such as I1 counts that element's sites, in the structure's order.", "The formation energy is relative to bcc Cs, V's fitted energy and solid I₂.", "Our list of phases has no other structure of this formula, so none was compared.", "Its gap is called direct or indirect in the zone of the magnetic cell, which is twice as large as the crystal's primitive cell and folds its bands.", "In our tests on five chlorides and bromides, the gap in r²SCAN with a U was up to 1.5 eV too narrow.", "r²SCAN+U+rVV10 can choose the wrong magnetic order, or give one to a crystal that really has none."], "caution": "Some of these results are doubtful; see the notes after them.", "values": {"formation_energy_eV_per_atom": -1.159, "energy_above_hull_meV_per_atom": 62, "band_gap_eV": 1.07, "gap_is_direct": true, "least_direct_gap_eV": 1.07, "density_g_per_cm3": 4.2, "volume_Å3_per_atom": 47.02, "magnetic_order": "antiferromagnetic", "kind_of_order_is_decided_in_this_method": true, "net_moment_μB_per_formula_unit": 0.0, "formation_energy_with_spin_orbit_eV_per_atom": -1.147, "band_gap_with_spin_orbit_eV": 0.99, "dimensions_of_bonding": 3, "is_polar": true, "nearest_neighbours_Å": {"V–I": 2.58, "Cs–I": 3.9}, "neighbours": {"Cs": "10 I at 3.90 to 4.23 Å", "V": "5 I (1 at 2.58, 2 at 2.70 and 2 at 2.80 Å) [VI₅ square pyramid]", "I1": "1 V at 2.58 Å and 4 Cs at 4.23 Å", "I2": "1 V at 2.80 Å and 4 Cs (2 at 3.90 and 2 at 4.04 Å)", "I3": "1 V at 2.70 Å and 4 Cs (2 at 3.92 and 2 at 4.14 Å)"}, "lowest_mixture_of_other_formulas": [{"formula": "Cs3V2I9", "space_group": "P6_3/mmc", "share_of_atoms": 0.875, "formation_energy_eV_per_atom": -1.138, "structure_is_by_analogy": true}, {"formula": "CsI", "space_group": "Pm-3m", "share_of_atoms": 0.125, "formation_energy_eV_per_atom": -1.802, "structure_is_from": "the Materials Project"}], "energy_above_that_mixture_meV_per_atom": 62}, "structure": {"cell": {"a": 11.754, "b": 12.067, "c": 10.609}, "sites": [["Cs", "8b", 0.25, 0.25, 0], ["V", "4a", 0, 0, 0.2073], ["I", "4a", 0, 0, 0.9639], ["I", "8c", 0, 0.2303, 0.2402], ["I", "8d", 0.2234, 0, 0.2663]], "relaxed_in": "r²SCAN+U+rVV10 (U = 1 eV on V)", "before_relaxation": {"source": "a calculated one from the Alexandria database", "space_group": "Fmm2", "cell": {"a": 12.005, "b": 12.727, "c": 10.941}, "sites": [["Cs", "8b", 0.25, 0.25, 0], ["V", "4a", 0, 0, 0.2098], ["I", "4a", 0, 0, 0.9725], ["I", "8c", 0, 0.2202, 0.2338], ["I", "8d", 0.2114, 0, 0.289]]}}, "notes_on_the_results": {"notes": ["Occupations of the d shells' natural orbitals, out of 1 for each spin, with U = 1 eV on V: V, majority 0.99 × 2, 0.39, 0.29, 0.24 and minority 0.25, 0.19, 0.11, 0.06, 0.05.", "The electrons with a U may settle in several states, and this is the lowest that a search found in this cell."]}, "run_times": {"relaxation_and_ground_state": ["The learned potential PET-OMat, first guess at the structure, which DFT may not use (8 atoms): 10 s on 4 vCPUs (AMD EPYC).", "Our DFT code, r²SCAN+U+rVV10 single point, 10 runs: from 10 s (8 atoms, 16 k-points, light settings) to 32 s (16 atoms, 8 k-points, spin-polarised, light settings) on 4 vCPUs (Intel Xeon), summing to 4.1 min.", "Our DFT code, r²SCAN+U+rVV10 single point (16 atoms, 16 k-points, spin-polarised, light settings): 11 s on 16 vCPUs (AMD EPYC).", "Our DFT code, r²SCAN+U+rVV10 search for the lowest filling of the orbitals, 2 runs (spin-polarised, light settings): 52 s (16 atoms, 4 k-points) and 64 s (8 atoms, 2×2×2 k-mesh) on 4 vCPUs (Intel Xeon).", "Our DFT code, r²SCAN+U+rVV10 relaxation, 5 runs (spin-polarised): from 19 s (8 atoms, 128 k-points, 2 steps) to 28 s (8 atoms, 3×3×3 k-mesh, 7 steps) on 16 vCPUs, summing to 1.9 min.", "Our DFT code, r²SCAN+U+rVV10 single point with band energies, 3 runs (16 atoms, spin-polarised): from 32 s (64 k-points, bands at 29 k-points) to 95 s (64 k-points, bands at 41 k-points) on 16 vCPUs, summing to 3.0 min.", "Our DFT code, r²SCAN+U+rVV10+SOC single point with band energies (16 atoms, 8 k-points, bands at 12 k-points): 34 s on 16 vCPUs (AMD EPYC).", "Together these used 1.9 vCPU-hours."]}}